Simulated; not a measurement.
{"formula": "AuZn2", "space_group": "Cmcm", "property": "Mössbauer parameters", "of": {"nucleus": "197Au"}, "method": {"name": "r²SCAN", "program": "dft", "known_error": "Those of linear gold(I) were 11 to 38% too small, and those of square-planar gold(III) up to 1.9 mm/s off, most of all where the measured one is near zero."}, "notes": ["Spin–orbit coupling is left out, which can move the gradients at and beside Au. In our tests it moved some heavy elements' by next to nothing, and Bi's in Bi₂Se₃ by over half."], "values": {"sites": {"Au": {"isomer_shift_mm_per_s": null, "quadrupole_splitting_mm_per_s": -1.23, "Vzz_1e21_V_per_m2": -11.2, "asymmetry": 0.43, "Vzz_axis": "along a (towards a neighbouring Zn)"}}}, "structure": {"cell": {"a": 8.238, "b": 4.925, "c": 4.481}, "sites": [["Au", "4c", 0, 0.2003, 0.25], ["Zn", "8g", 0.1701, 0.6791, 0.25]], "relaxed_in": "r²SCAN", "starting_structure": "a calculated one from the Open Quantum Materials Database"}, "ground_state": {"method": "r²SCAN", "program": "dft", "energy_above_hull_meV_per_atom": 4, "magnetic_order": "none"}, "notes_on_the_results": {"notes": ["The parameters are for atoms at rest. Velocities are for the γ ray of 77.3 keV. The splitting has the sign of eQVzz, for the ground level's tabulated quadrupole moment Q of +547 mb (Stone, IAEA, INDC(NDS)-0833, 2021).", "At Au the isomer shift comes out as +2.42 mm/s.", "By Löwdin's projections in the DFT code, Au's d orbitals hold 9.77 electrons, and dxy + dx²−y² − (dxz + dyz)/2 − dz² is +0.02, with z along the axis of Vzz. These counts move charge from anions to cations, so they compare only between sites with like neighbours, and to about 0.03 electron. A positive imbalance makes Vzz more positive, but uneven p orbitals, which aren't counted, often outweigh it.", "The isomer shift is against a source in Pt, from the density at the nucleus by a straight line that is fitted to the measured shifts of 12 sites. It misses those by nearly a fifth of their range, so the shift isn't given as a value."]}, "run_times": {"this_property": ["r²SCAN single point with electric field gradients (6 atoms, 4,400 k-points): 75 s on 4 vCPUs (Intel Xeon).", "r²SCAN single point with electric field gradients on a coarser k-mesh as a check (6 atoms, 2,048 k-points): 60 s on 4 vCPUs (Intel Xeon).", "r²SCAN single point (6 atoms, 1,024 k-points): 21 s on 4 vCPUs (AMD EPYC).", "Together these used 10 vCPU-minutes."]}}